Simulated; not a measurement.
{"series": "Ions by the loss of F from HfFX3, in the gas", "what_changes": "the ligand X", "about": "These values are gathered from the members' own records, and the series may have further members that aren't given here. A pair of members is compared in the methods that have both. The methods disagree on it if two put it in opposite orders, each by more than any stated margin, and it's otherwise too close to tell if one is within that margin. Signs are counted likewise. A percentage is null where the mean size is within the margin. Agreement between methods doesn't show that they're right.", "quantities": [{"quantity": "the threshold at 0 K of dissociative attachment, with the electron on what is lost, in eV", "methods_and_checks": ["A threshold is the least energy that an electron has to bring for the parts at rest, with no barrier or resonance calculated, and a negative one means that the step gives out energy. Single points in PySCF, in a triple-zeta basis with diffuse functions (quadruple zeta for CCSD(T)), on ωB97X-D3(BJ) structures, with a shared spin–orbit shift and, unless the value is vertical, zero-point energy. A member may never have been made. Each ion has the lowest form that any start reached. Other isomers weren't searched for, and may lie lower. Thresholds of attachment aren't checked against measurements."], "members": [{"member": "e⁻ + HfFCl3 → HfCl3 + F⁻ (X = Cl)", "ωB97M-V": 3.52, "PBE0-D3(BJ)": 3.49, "r²SCAN-D4": 3.58, "B2GP-PLYP-D3(BJ)": 3.5, "CCSD(T)": 3.52}, {"member": "e⁻ + HfF(NMe2)3 → Hf(NMe2)3 + F⁻ (X = NMe2, dimethylamido)", "ωB97M-V": 3.81, "PBE0-D3(BJ)": 3.69, "r²SCAN-D4": 3.76, "B2GP-PLYP-D3(BJ)": 3.75}, {"member": "e⁻ + HfF(OH)3 → Hf(OH)3 + F⁻ (X = OH, hydroxo)", "ωB97M-V": 3.61, "PBE0-D3(BJ)": 3.54, "r²SCAN-D4": 3.6, "B2GP-PLYP-D3(BJ)": 3.57, "CCSD(T)": 3.59}], "agreement": {"margin": 0.05, "all methods": {"on_each_member's_sign": {"agree": 3, "disagree": 0}, "on_each_pair's_order": {"agree": 2, "disagree": 0, "too_close_to_tell": 1}}, "PBE0-D3(BJ) against ωB97M-V": {"on_each_member's_sign": {"agree": 3, "disagree": 0}, "on_each_pair's_order": {"agree": 2, "disagree": 0, "too_close_to_tell": 1}, "mean_difference": -0.0733, "mean_absolute_difference_as_percent_of_the_mean_size": 2.0, "mean_absolute_difference_in_changes_between_members_as_percent_of_their_mean_size": 31.0}, "r²SCAN-D4 against ωB97M-V": {"on_each_member's_sign": {"agree": 3, "disagree": 0}, "on_each_pair's_order": {"agree": 2, "disagree": 0, "too_close_to_tell": 1}, "mean_difference": 0.0, "mean_absolute_difference_as_percent_of_the_mean_size": 1.1, "mean_absolute_difference_in_changes_between_members_as_percent_of_their_mean_size": 37.9}, "B2GP-PLYP-D3(BJ) against ωB97M-V": {"on_each_member's_sign": {"agree": 3, "disagree": 0}, "on_each_pair's_order": {"agree": 3, "disagree": 0}, "mean_difference": -0.04, "mean_absolute_difference_as_percent_of_the_mean_size": 1.1, "mean_absolute_difference_in_changes_between_members_as_percent_of_their_mean_size": 13.8}, "CCSD(T) against ωB97M-V": {"on_each_member's_sign": {"agree": 2, "disagree": 0}, "on_each_pair's_order": {"agree": 1, "disagree": 0}, "mean_difference": -0.01, "mean_absolute_difference_as_percent_of_the_mean_size": 0.3, "mean_absolute_difference_in_changes_between_members_as_percent_of_their_mean_size": 22.2}}}, {"quantity": "the threshold at 0 K of dissociative ionisation, in eV", "methods_and_checks": ["A threshold is the least energy that an electron has to bring for the parts at rest, with no barrier or resonance calculated, and a negative one means that the step gives out energy. Single points in PySCF, in a triple-zeta basis with diffuse functions (quadruple zeta for CCSD(T)), on ωB97X-D3(BJ) structures, with a shared spin–orbit shift and, unless the value is vertical, zero-point energy. A member may never have been made. Each ion has the lowest form that any start reached. Other isomers weren't searched for, and may lie lower. The check that follows covers only the members that are marked as within it. On 16 measured thresholds of dissociative ionisation (of halomethanes, three hydrides and three carbonyls), ωB97M-V is off by a mean of 0.25 eV (2.1%), which passes the limit of 3% that was set beforehand, as do its trends."], "members": [{"member": "e⁻ + HfFCl3 → HfCl3⁺ + F + 2 e⁻ (X = Cl)", "ωB97M-V": 14.63, "PBE0-D3(BJ)": 14.46, "r²SCAN-D4": 14.64, "B2GP-PLYP-D3(BJ)": 14.61, "CCSD(T)": 14.66}, {"member": "e⁻ + HfF(NMe2)3 → Hf(NMe2)3⁺ + F + 2 e⁻ (X = NMe2, dimethylamido)", "ωB97M-V": 12.37, "PBE0-D3(BJ)": 12.15, "r²SCAN-D4": 12.29, "B2GP-PLYP-D3(BJ)": 12.27}, {"member": "e⁻ + HfF(OH)3 → Hf(OH)3⁺ + F + 2 e⁻ (X = OH, hydroxo)", "ωB97M-V": 13.32, "PBE0-D3(BJ)": 13.17, "r²SCAN-D4": 13.34, "B2GP-PLYP-D3(BJ)": 13.34, "CCSD(T)": 13.38}], "agreement": {"margin": 0.05, "all methods": {"on_each_member's_sign": {"agree": 3, "disagree": 0}, "on_each_pair's_order": {"agree": 3, "disagree": 0}}, "PBE0-D3(BJ) against ωB97M-V": {"on_each_member's_sign": {"agree": 3, "disagree": 0}, "on_each_pair's_order": {"agree": 3, "disagree": 0}, "mean_difference": -0.18, "mean_absolute_difference_as_percent_of_the_mean_size": 1.3, "mean_absolute_difference_in_changes_between_members_as_percent_of_their_mean_size": 3.1}, "r²SCAN-D4 against ωB97M-V": {"on_each_member's_sign": {"agree": 3, "disagree": 0}, "on_each_pair's_order": {"agree": 3, "disagree": 0}, "mean_difference": -0.0167, "mean_absolute_difference_as_percent_of_the_mean_size": 0.3, "mean_absolute_difference_in_changes_between_members_as_percent_of_their_mean_size": 4.4}, "B2GP-PLYP-D3(BJ) against ωB97M-V": {"on_each_member's_sign": {"agree": 3, "disagree": 0}, "on_each_pair's_order": {"agree": 3, "disagree": 0}, "mean_difference": -0.0333, "mean_absolute_difference_as_percent_of_the_mean_size": 0.3, "mean_absolute_difference_in_changes_between_members_as_percent_of_their_mean_size": 5.3}, "CCSD(T) against ωB97M-V": {"on_each_member's_sign": {"agree": 2, "disagree": 0}, "on_each_pair's_order": {"agree": 1, "disagree": 0}, "mean_difference": 0.045, "mean_absolute_difference_as_percent_of_the_mean_size": 0.3, "mean_absolute_difference_in_changes_between_members_as_percent_of_their_mean_size": 2.3}}}, {"quantity": "the threshold at 0 K of dissociative attachment, with the electron on what remains, in eV", "methods_and_checks": ["A threshold is the least energy that an electron has to bring for the parts at rest, with no barrier or resonance calculated, and a negative one means that the step gives out energy. Single points in PySCF, in a triple-zeta basis with diffuse functions (quadruple zeta for CCSD(T)), on ωB97X-D3(BJ) structures, with a shared spin–orbit shift and, unless the value is vertical, zero-point energy. A member may never have been made. Each ion has the lowest form that any start reached. Other isomers weren't searched for, and may lie lower. Thresholds of attachment aren't checked against measurements."], "members": [{"member": "e⁻ + HfFCl3 → HfCl3⁻ + F (X = Cl)", "ωB97M-V": 5.52, "PBE0-D3(BJ)": 5.51, "r²SCAN-D4": 5.76, "B2GP-PLYP-D3(BJ)": 5.52, "CCSD(T)": 5.42}, {"member": "e⁻ + HfF(NMe2)3 → Hf(NMe2)3⁻ + F (X = NMe2, dimethylamido)", "ωB97M-V": 7.03, "PBE0-D3(BJ)": 6.81, "r²SCAN-D4": 6.96, "B2GP-PLYP-D3(BJ)": 6.89}, {"member": "e⁻ + HfF(OH)3 → Hf(OH)3⁻ + F (X = OH, hydroxo)", "ωB97M-V": 6.51, "PBE0-D3(BJ)": 6.34, "r²SCAN-D4": 6.55, "B2GP-PLYP-D3(BJ)": 6.46, "CCSD(T)": 6.39}], "agreement": {"margin": 0.05, "all methods": {"on_each_member's_sign": {"agree": 3, "disagree": 0}, "on_each_pair's_order": {"agree": 3, "disagree": 0}}, "PBE0-D3(BJ) against ωB97M-V": {"on_each_member's_sign": {"agree": 3, "disagree": 0}, "on_each_pair's_order": {"agree": 3, "disagree": 0}, "mean_difference": -0.133, "mean_absolute_difference_as_percent_of_the_mean_size": 2.1, "mean_absolute_difference_in_changes_between_members_as_percent_of_their_mean_size": 13.9}, "r²SCAN-D4 against ωB97M-V": {"on_each_member's_sign": {"agree": 3, "disagree": 0}, "on_each_pair's_order": {"agree": 3, "disagree": 0}, "mean_difference": 0.07, "mean_absolute_difference_as_percent_of_the_mean_size": 1.8, "mean_absolute_difference_in_changes_between_members_as_percent_of_their_mean_size": 20.5}, "B2GP-PLYP-D3(BJ) against ωB97M-V": {"on_each_member's_sign": {"agree": 3, "disagree": 0}, "on_each_pair's_order": {"agree": 3, "disagree": 0}, "mean_difference": -0.0633, "mean_absolute_difference_as_percent_of_the_mean_size": 1.0, "mean_absolute_difference_in_changes_between_members_as_percent_of_their_mean_size": 9.3}, "CCSD(T) against ωB97M-V": {"on_each_member's_sign": {"agree": 2, "disagree": 0}, "on_each_pair's_order": {"agree": 1, "disagree": 0}, "mean_difference": -0.11, "mean_absolute_difference_as_percent_of_the_mean_size": 1.8, "mean_absolute_difference_in_changes_between_members_as_percent_of_their_mean_size": 2.0}}}]}